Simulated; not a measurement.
{"formula": "BaSrCa", "space_group": "P3m1", "property": "magnetic moments under pressure", "method": {"name": "r²SCAN, from cells of slightly less and more volume with the shape and atoms relaxed, at 0 K", "program": "dft", "known_error": "In our tests of r²SCAN on three strongly magnetic metals, the net moment's fall with pressure was within 12% of the measured one in two of them, but three times too small in YFe₂, and in 29 crystals whose d ln m/d ln V was 1 or more, another meta-GGA found no magnetic order in half, and typically differed by a factor of two in the rest."}, "caution": "Some of these results are doubtful; see the notes after them.", "structure": {"cell": {"a": 6.77, "c": 4.088}, "sites": [["Ba", "1a", 0, 0, 0], ["Sr", "1b", "1/3", "2/3", 0.3387], ["Ca", "1c", "2/3", "1/3", 0.6515]], "relaxed_in": "r²SCAN", "starting_structure": "a calculated one from the Alexandria database"}, "values": {"hydrostatic_bulk_modulus_GPa": 9.7}, "ground_state": {"method": "r²SCAN", "program": "dft", "energy_above_hull_meV_per_atom": 43, "magnetic_order": "ferrimagnetic", "kind_of_order_is_decided_in_this_method": false}, "notes_on_the_results": {"notes": ["With 2% less and more volume (steps of 0.02 in ln V), and the shape and atoms relaxed, in the same magnetic order, the pressure changes by +0.19 and −0.19 GPa, which is a bulk modulus of 9.7 GPa. Each 1% of volume changes a by 0.31% and c by 0.38%.", "The integral of the spin density's size, which is 0.47 μB per atom, changes by −17.07% when squeezed and by +10.63% when stretched, so d ln m/d ln V is 6.93. The net moment changes by +0.008 and −0.001 μB per formula unit.", "Its elastic constants didn't settle whether the structure is mechanically stable, and these results are for it with its symmetry kept.", "The remaining notes are on the crystal's structure and ground state.", "Another structure of this formula, one from Alexandria in space group Imm2, lies 10 meV per atom below the crystal.", "The magnetic order is undecided, since a rougher run with opposed spins, which are slight within the atomic spheres, ended near or below parallel spins and wasn't followed up. DFT often gives a metal weak moments that the real one lacks, so this one's may not be real."]}, "run_times": {"this_property": ["r²SCAN relaxation in a fixed cell, 5 runs (3 atoms, 1,600 k-points, spin-polarised): from 34 s (1 step) to 99 s (3 steps) on 16 vCPUs (Intel Xeon), summing to 5.2 min."]}}